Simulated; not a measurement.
{"formula": "In4Se3S", "space_group": "P6_3mc", "property": "large polarons", "method": {"name": "r²SCAN+rVV10, by Fröhlich's model and Feynman's solution of it, from the band masses, the Born charges and the vibrations at Γ, with the response to a field in r²SCAN", "program": "dft", "known_error": "In our tests on six simple semiconductors and halides, the electrons' coupling lay within 20% of the value that follows from measurements in five (listed by Devreese, arXiv:cond-mat/0004497) and was half of it in CuCl (whose measured phonon we took from memory), and holes, edges of d or f bands and compounds of Pb, Bi or Po weren't tested."}, "notes": ["Spin–orbit coupling is left out. Where an edge is made of the levels of In or Se, other than s levels, it can change that carrier's mass severalfold, and the other values change with the mass.", "Masses are in electron masses, at the polar phonons' energy from each band edge, and α is the Fröhlich coupling. The model leaves out short-range forces, which can trap a carrier whatever its α."], "caution": "Some of these results are doubtful; see the notes after them.", "values": {"electron_frohlich_coupling": 0.299, "electron_polaron_binding_meV": 8.5, "electron_polaron_mass_m_e": 0.14, "hole_frohlich_coupling": 0.628, "hole_polaron_binding_meV": 18, "hole_polaron_mass_m_e": 0.34, "mean_longitudinal_polar_phonon_meV": 28}, "structure": {"cell": {"a": 3.981, "c": 33.458}, "sites": [["In", "2a", 0, 0, 0], ["In", "2a", 0, 0, 0.0834], ["In", "2b", "1/3", "2/3", 0.2467], ["In", "2b", "1/3", "2/3", 0.3299], ["Se", "2a", 0, 0, 0.2083], ["Se", "2a", 0, 0, 0.3684], ["Se", "2b", "1/3", "2/3", 0.9615], ["S", "2b", "1/3", "2/3", 0.1164]], "relaxed_in": "r²SCAN+rVV10", "starting_structure": "a calculated one, made by putting other elements into a structure from the Materials Project or the Crystallography Open Database and relaxing it with the learned potential PET-OMat"}, "ground_state": {"method": "r²SCAN+rVV10", "program": "dft", "energy_above_hull_meV_per_atom": 8, "magnetic_order": "none"}, "notes_on_the_results": {"notes": ["ε∞ is 6.93 and ε₀ is 9.39, and 1/ε∞ − 1/ε₀, as a mean over directions, is 0.0368. The longitudinal polar modes that screen most lie between 24 and 33 meV.", "Electrons, at Γ: the conductivity mass is 0.13, and α uses ⟨√m⟩² = 0.13. Summed over the polar modes, α is 0.30, and with a mean phonon of 28 meV the length √(ħ/2mω) is 31.7 Å. The polaron is bound by 8.5 meV, and its mass is 0.14.", "Holes, at Γ: the conductivity mass is 0.28, and α uses ⟨√m⟩² = 0.51. Summed over the polar modes, α is 0.63, and with a mean phonon of 29 meV the length √(ħ/2mω) is 16.2 Å. The polaron is bound by 18.1 meV, and its mass is 0.34. With the band's anisotropy, the coupling is taken to add to the polaron's mass as α = 1.05 would in a round band. By direction and band, the masses run from about 0.093 to 1.9 or more, so one mass stands for them only roughly.", "The lowest vibration at Γ, at 12 cm⁻¹, is too near zero to tell whether the crystal would distort.", "With so narrow a calculated gap, ε∞ and a light band's mass can be far off, and the polarons' values with them.", "The remaining notes are on the crystal's structure and ground state.", "At its size, the gap in r²SCAN+rVV10 is typically 20 to 40% too narrow, by our tests, and can be under half the real one."]}, "run_times": {"this_property": ["r²SCAN+rVV10 finite-difference Γ-point phonons with their ground state (16 atoms, 64 k-points): 9.3 min on 4 vCPUs (Intel Xeon 6975P-C).", "r²SCAN DFPT permittivity and Born charges with their ground state (16 atoms, 64 k-points, further k-points of its own for the field's response): 2.7 min on 4 vCPUs (AMD EPYC 9R05).", "r²SCAN+rVV10 single point with band energies (16 atoms, 64 k-points, bands at 42 k-points): 15 s on 16 vCPUs (AMD EPYC).", "Together these used 52 vCPU-minutes."]}}